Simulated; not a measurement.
{"formula": "CdThI6", "space_group": "P-31m", "property": "orbital make-up of the electronic states", "method": {"name": "r²SCAN+rVV10, with Löwdin's projections of the states", "program": "our DFT code", "known_error": "In our tests on 61 crystals, our DFT code and VASP agreed within 0.05 eV on a centre and 1 point on a share nine times in ten, but another choice of orbitals often changes a share by 10 to 60% of itself, and typically moves a centre by 0.1 eV, or by 0.3 for an early metal's d and 0.7 for a metal's p."}, "notes": ["Our DFT code projects the states on free atoms' orbitals, made orthogonal by Löwdin's method, and our own script averages over energy, so counts and shares are approximate.", "A shell's centre is the mean energy of the middle 80% of its filled states, over all its element's atoms, and its marks are the means around their 10% and 90% points. Its count includes its share of the bonds, so a formally empty shell has one too.", "In our tests against measurement (in arXiv:1505.05245 and arXiv:2007.11150), r²SCAN put the d states of Zn and Cd 1.6 to 3.2 eV too high.", "The shares of the highest filled and the lowest empty state are means over any states that are degenerate with them. Those within 0.3 eV can differ, since a flatter band nearby can outweigh that state.", "In reality the 5f states of Th are much changed by spin–orbit coupling and by correlation, which are left out, so their figures are only a rough guide.", "The rest of the states lies in shells that aren't named, such as most elements' outer s, or in no orbital, as between the atoms. At the lowest empty state it is so large that the named shells are a poor description. Most metals' empty p shells aren't projected on, so their neighbours' counts and shares take in part of that weight.", "The d shell of Th is wide enough to take in part of the neighbours' states, so its weight in the filled states can be too high.", "The f shell of Th is empty in the free atom, so its count is mixed in from other states, and its weight in the filled states depends much on the projection.", "r²SCAN puts the empty f levels of Th too low, so their share of the lowest empty states can be too high.", "These states are calculated without spin–orbit coupling, which would split I 5p, Th 5f and Th 6d.", "The remaining notes are on the crystal's structure and ground state.", "The gap of a halide in r²SCAN+rVV10 is typically 25 to 35% too narrow, by our tests."], "structure": {"cell": {"a": 7.355, "c": 7.304}, "sites": [["Cd", "1a", 0, 0, 0], ["Th", "1b", 0, 0, 0.5], ["I", "6k", 0.3308, 0, 0.2428]], "relaxed_in": "r²SCAN+rVV10", "starting_structure": "a calculated one from the Alexandria database"}, "values": {"filled_shells": {"Cd 4d": {"electrons_per_atom": 10.0, "centre_eV": -7.94, "lower_mark_eV": -8.0, "upper_mark_eV": -7.9}, "Th 6d": {"electrons_per_atom": 2.3, "centre_eV": null, "lower_mark_eV": null, "upper_mark_eV": -1.1}, "Th 5f": {"electrons_per_atom": 0.7, "centre_eV": -0.96, "lower_mark_eV": -3.3, "upper_mark_eV": -0.4}, "I 5p": {"electrons_per_atom": 5.3, "centre_eV": -1.41, "lower_mark_eV": -2.8, "upper_mark_eV": -0.4}}, "shares_within_0.3_eV_of_the_valence_band_top_percent": {"I 5p": 97, "Th 5f": 2, "Th 6d": 1, "the rest": 1}, "shares_within_0.3_eV_of_the_conduction_band_bottom_percent": {"Th 5f": 41, "I 5p": 25, "Th 6d": 1, "the rest": 34}, "shares_of_the_highest_filled_state_percent": {"I 5p": 100}, "shares_of_the_lowest_empty_state_percent": {"Th 5f": 31, "I 5p": 28, "Th 6d": 1, "the rest": 40}}, "ground_state": {"method": "r²SCAN+rVV10", "program": "our DFT code", "energy_above_hull_meV_per_atom": 40, "magnetic_order": "none"}, "notes_on_the_results": {"notes": ["Part of Th 6d lies far down, among the s bands, which pull its lower mark down to −11.1 eV, and can pull its centre too, which comes out at −3.01 eV, so neither is given as a value.", "Energies are from the valence-band top, and states are counted down to −12 eV, or −17 for Cd 4d, Th 6d and I 5p. A shell may have gaps between its marks, so its centre is a mean and needn't be a level. Weight in a distant band can pull a mark far out, and the centre too.", "The remaining notes are on the crystal's structure and ground state.", "The crystal's relaxation began in space group C2/m with 8 atoms in the primitive cell, and ended within 0.03 Å of the higher symmetry of space group P-31m."]}, "run_times": {"this_property": ["Our DFT code, r²SCAN+rVV10 single point with density of states (8 atoms, 4×4×4 k-mesh, 648-point k-mesh for the density of states): 50 s on 16 vCPUs (Intel Xeon)."]}}